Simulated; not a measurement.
{"formula": "BaSrZn2Bi4", "space_group": "I4mm", "property": "Bader charges", "method": {"name": "r²SCAN+rVV10, with Bader's analysis of the density", "program": "our DFT code", "known_error": "In our tests on over 100 crystals, our DFT code's and VASP's mean charges of an element differed by 0.01 e in the median, and by about 0.3 e at most, in perchlorates, where our DFT code's match a calculation with all the electrons."}, "notes": ["Sites are numbered by element in the order of the structure's list, and are given only where an element's atoms differ by 0.05 e or more.", "A Bader charge is not an oxidation state: in a salt it's usually smaller, and in an alloy it also counts how the atoms share the space.", "Our own script averages the atoms' charges, and gives any maximum of the density on a bond between two like atoms of a non-metal or metalloid to those atoms.", "Electrons between the atoms, as in an electride, count as an atom's unless the density has a maximum there.", "The values leave out spin–orbit coupling."], "caution": "The crystal's structure or ground state is in some doubt; see the notes after the results.", "structure": {"cell": {"a": 4.571, "c": 23.283}, "sites": [["Ba", "2a", 0, 0, 0], ["Sr", "2a", 0, 0, 0.2386], ["Zn", "4b", 0, 0.5, 0.3655], ["Bi", "2a", 0, 0, 0.4375], ["Bi", "2a", 0, 0, 0.7922], ["Bi", "4b", 0, 0.5, 0.1231]], "relaxed_in": "r²SCAN+rVV10", "starting_structure": "a calculated one from the Open Quantum Materials Database"}, "values": {"mean_charges_e": {"Ba": 1.24, "Sr": 1.38, "Zn": 0.2, "Bi": -0.75}, "charges_of_unlike_sites_e": {"Bi1": -0.91, "Bi2": -0.95, "Bi3": -0.58}, "mean_basin_volumes_Å3": {"Ba": 28.6, "Sr": 20.7, "Zn": 18.5, "Bi": 39.3}}, "ground_state": {"method": "r²SCAN+rVV10", "program": "our DFT code", "energy_above_hull_meV_per_atom": 13, "magnetic_order": "none"}, "notes_on_the_results": {"notes": ["The remaining notes are on the crystal's structure and ground state.", "The ground state's bands, in r²SCAN+rVV10, touch or overlap only slightly, and that functional can close a real gap.", "Spin–orbit coupling takes the ground state's density of states at the Fermi level from 0.15 to 0.18 per eV per atom."]}, "run_times": {"this_property": ["Our DFT code, r²SCAN+rVV10 single point with Bader charges (8 atoms, 512 k-points): 59 s on 4 vCPUs (AMD EPYC)."]}}